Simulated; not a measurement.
{"formula": "AgGaSe2", "space_group": "I-42d", "property": "piezoelectric response", "method": {"name": "r²SCAN+rVV10, from the Berry phases and stresses of strained cells, the Born charges and the vibrations at Γ, at 0 K, with the response to a field in r²SCAN", "program": "dft", "known_error": "In our tests of r²SCAN on three crystals like wurtzite, d₃₃ was 2 to 20% from the measured one, and a soft crystal's coefficients, or those whose electrons' and atoms' parts largely cancel, can be much further off."}, "notes": ["The coefficients are the independent ones of one domain, in Voigt's notation, with x along a and y in the plane of a and b. e is for a held strain, and d for a free crystal.", "The remaining notes are on the crystal's structure and ground state.", "r²SCAN+rVV10 puts Cu's and Ag's filled d levels too high, so such a compound's gap is typically 0.6 to 1.1 eV too narrow, and can close."], "caution": "Some of these results are doubtful; see the notes after them.", "structure": {"cell": {"a": 5.989, "c": 10.916}, "sites": [["Ag", "4a", 0, 0, 0], ["Ga", "4b", 0, 0, 0.5], ["Se", "8d", 0.2813, 0.25, 0.125]], "relaxed_in": "r²SCAN+rVV10", "starting_structure": "a calculated one from the Open Quantum Materials Database"}, "values": {"largest_longitudinal_e_C_per_m2": 0.29, "largest_longitudinal_d_pC_per_N": null, "largest_shear_d_pC_per_N": null, "size_of_hydrostatic_d_pC_per_N": 0.0, "largest_longitudinal_g_mV_m_per_N": null, "largest_thickness_coupling_k2_percent": 1.0, "largest_shear_thickness_coupling_k2_percent": null, "largest_clamped_film_e31f_C_per_m2": 0.43, "largest_harvesting_figure_GPa": null, "e_C_per_m2": {"e14": 0.35, "e36": 0.04}, "d_pC_per_N": null, "elastic_constants_GPa": {"C11": 80.0, "C12": 54.9, "C13": 53.9, "C33": 68.4, "C44": 13.9, "C66": 26.4}}, "measured": ["Measured: C11 80.1 GPa (inelastic neutron scattering).", "Measured: C12 51.6 GPa (inelastic neutron scattering).", "Measured: C13 52.6 GPa (inelastic neutron scattering).", "Measured: C33 70.7 GPa (inelastic neutron scattering).", "Measured: C44 21.2 GPa (inelastic neutron scattering).", "Measured: C66 24.7 GPa (inelastic neutron scattering)."], "ground_state": {"method": "r²SCAN+rVV10", "program": "dft", "energy_above_hull_meV_per_atom": 0, "magnetic_order": "none"}, "notes_on_the_results": {"notes": ["Strain coefficients, for a free crystal, as calculated but too unsure to count: d₁₄ = 25.4 and d₃₆ = 1.4 pC/N.", "The longitudinal e is largest in size along (x, y, z) = (0.58, 0.58, 0.58), at +0.29 C/m². Of that, −0.71 comes from the electrons with the atoms held, and +1.00 from the atoms' shifts.", "A plate's most nearly longitudinal thickness vibration has a coupling k² of up to 1.0%, with the plate's normal along (x, y, z) = (0.56, 0.56, 0.62). Along it, the static permittivity with the cell held is 10.4, and the stiffness against stretching is 84 GPa. A shear thickness vibration's k² is too unsure to count as a result, since a small error in the forces would change it by more than a quarter.", "In a film that its substrate holds in the plane, the transverse coefficient e₃₁,f, which is the charge on its faces for a stretch in the plane, is up to 0.43 C/m² in size, with the film's normal along (x, y, z) = (0.56, 0.56, 0.62). With that normal, e₃₁,f is −0.43 C/m² for a stretch along (x, y, z) = (−0.44, −0.44, 0.79), against −0.23 for one across that. Of the −0.43, +0.73 comes from the electrons with the atoms held, and −1.16 from the atoms' shifts, to which the vibration at 242 cm⁻¹ (63% Ga and 37% Se, by kinetic energy) gives −0.60. Its square over the permittivity is too unsure to count as a result, since a small error in the forces would change that by more than a quarter.", "The strain coefficients d are too unsure to count one by one, since together they would change by more than a quarter with C₁₁, C₂₂, … C₆₆ each 1 GPa stiffer and the vibrations stiffer by their likely error. Most of that change comes from the vibrations, the lowest of which is at 19 cm⁻¹. So stiffened, the largest longitudinal d would be 6.4 pC/N, a plate's largest voltage coefficient g would be 67.7 mV m/N and the largest shear coefficient would be 16.1 pC/N. The crystal isn't polar, so an equal pressure on all sides gives no polarisation.", "Those oversensitive figures came out as follows: the shear k² 8.8%, e₃₁,f²/ε 1.9 GPa, the largest longitudinal d 10.1 pC/N, a plate's largest g 102.3 mV m/N and the largest shear coefficient 25.4 pC/N.", "The lowest vibration at Γ, at 19 cm⁻¹, is too near zero to tell whether the crystal would distort.", "The remaining notes are on the crystal's structure and ground state.", "The crystal's relaxation began in space group Cc with 8 atoms in the primitive cell, and ended within 0.03 Å of the higher symmetry of space group I-42d.", "An estimate puts this formula's other structure higher. It rests on a stored DFT result in the DFT code's r²SCAN+rVV10."]}, "run_times": {"this_property": ["r²SCAN+rVV10 finite-difference Γ-point phonons with their ground state (8 atoms, 120 k-points): 4.5 min on 16 vCPUs (Intel Xeon).", "r²SCAN DFPT permittivity and Born charges with their ground state (8 atoms, 120 k-points, further k-points of its own for the field's response): 81 s on 16 vCPUs (AMD EPYC).", "r²SCAN+rVV10 single point with Berry-phase polarisation, 9 runs (8 atoms, 448 k-points): 50 s to 2.2 min each on 16 vCPUs (AMD EPYC), summing to 11 min.", "Together these used 4.6 vCPU-hours."]}}